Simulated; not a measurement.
{"formula": "PdIr2S4", "space_group": "Pnma", "property": "orbital make-up of the electronic states", "method": {"name": "r²SCAN, with Löwdin's projections of the states", "program": "our DFT code", "known_error": "In our tests on 61 crystals, our DFT code and VASP agreed within 0.05 eV on a centre and 1 point on a share nine times in ten, but another choice of orbitals often changes a share by 10 to 60% of itself, and typically moves a centre by 0.1 eV, or by 0.3 for an early metal's d and 0.7 for a metal's p."}, "notes": ["Our DFT code projects the states on free atoms' orbitals, made orthogonal by Löwdin's method, and our own script averages over energy, so counts and shares are approximate.", "A shell's centre is the mean energy of the middle 80% of its filled states, over all its element's atoms, and its marks are the means around their 10% and 90% points. Its count includes its share of the bonds, so a formally empty shell has one too.", "Energies are from the valence-band top, and states are counted down to −12 eV, or −17 for S 3p. A shell may have gaps between its marks, so its centre is a mean and needn't be a level. Weight in a distant band can pull a mark far out, and the centre too.", "The shares of the highest filled and the lowest empty state are means over any states that are degenerate with them. Those within 0.3 eV can differ, since a flatter band nearby can outweigh that state.", "The rest of the states lies in shells that aren't named, such as most elements' outer s, or in no orbital, as between the atoms. Most metals' empty p shells aren't projected on, so their neighbours' counts and shares take in part of that weight.", "These states are calculated without spin–orbit coupling, which would split Ir 5d."], "structure": {"cell": {"a": 11.812, "b": 3.594, "c": 11.411}, "sites": [["Pd", "4c", 0.1221, 0.25, 0.0664], ["Ir", "4c", 0.1049, 0.25, 0.4164], ["Ir", "4c", 0.1576, 0.25, 0.7789], ["S", "4c", 0.0288, 0.25, 0.6112], ["S", "4c", 0.2159, 0.25, 0.2349], ["S", "4c", 0.2747, 0.25, 0.9456], ["S", "4c", 0.4403, 0.25, 0.3678]], "relaxed_in": "r²SCAN", "starting_structure": "a calculated one from the Alexandria database"}, "values": {"filled_shells": {"Pd 4d": {"electrons_per_atom": 8.9, "centre_eV": -2.76, "lower_mark_eV": -5.6, "upper_mark_eV": -1.0}, "Ir 5d": {"electrons_per_atom": 7.6, "centre_eV": -2.91, "lower_mark_eV": -6.2, "upper_mark_eV": -0.8}, "S 3p": {"electrons_per_atom": 4.4, "centre_eV": -4.4, "lower_mark_eV": -7.0, "upper_mark_eV": -0.8}}, "shares_within_0.3_eV_of_the_valence_band_top_percent": {"S 3p": 43, "Ir 5d": 39, "Pd 4d": 13, "the rest": 5}, "shares_within_0.3_eV_of_the_conduction_band_bottom_percent": {"S 3p": 31, "Pd 4d": 29, "Ir 5d": 25, "the rest": 14}, "shares_of_the_highest_filled_state_percent": {"S 3p": 45, "Ir 5d": 42, "Pd 4d": 9, "the rest": 4}, "shares_of_the_lowest_empty_state_percent": {"Pd 4d": 32, "S 3p": 28, "Ir 5d": 24, "the rest": 16}}, "ground_state": {"method": "r²SCAN", "program": "our DFT code", "energy_above_hull_meV_per_atom": 49, "magnetic_order": "none"}, "notes_on_the_results": {"notes": ["The remaining notes are on the crystal's structure and ground state.", "At its size, the gap in r²SCAN is typically 20 to 40% too narrow, by our tests, and can be under half the real one."]}, "run_times": {"this_property": ["Our DFT code, r²SCAN single point with density of states (28 atoms, 72 k-points, 400-point k-mesh for the density of states): 62 s on 16 vCPUs (AMD EPYC)."]}}